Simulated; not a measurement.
{"formula": "MgTi", "space_group": "P4/nmm", "property": "magnetic ground state among collinear orders", "method": {"name": "r²SCAN", "program": "dft", "known_error": "On metals with no moment on V to Ni or in an f shell in our tests, it told rightly whether a magnet has a net moment or is an antiferromagnet in 4 of 7, gave moments to 7 of 18 that have no magnetic order, and made weak magnets' moments several times too large. Its competing phases and elements may have used any of our builds. Put on one zero, their energies agreed within 0.13 meV per atom in nine of ten, but about one magnetic run in fifty ended in another state."}, "values": {"magnetic_order": "none", "kind_of_order_is_decided_in_this_method": true, "net_moment_μB_per_formula_unit": 0.0}, "structure": {"origin_choice": 2, "cell": {"a": 2.884, "c": 9.348}, "sites": [["Mg", "2c", 0.25, 0.25, 0.1342], ["Ti", "2c", 0.25, 0.25, 0.6037]], "relaxed_in": "r²SCAN", "starting_structure": "a calculated one from the Alexandria database"}, "ground_state": {"method": "r²SCAN", "program": "dft", "energy_above_hull_meV_per_atom": 28}, "notes_on_the_results": {"notes": ["No lower state came from starting with parallel spins."]}}